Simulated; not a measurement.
{"formula": "GeSCl", "space_group": "Cm", "property": "orbital make-up of the electronic states", "method": {"name": "r²SCAN+rVV10, with Löwdin's projections of the states", "program": "our DFT code", "known_error": "In our tests on 61 crystals, our DFT code and VASP agreed within 0.05 eV on a centre and 1 point on a share nine times in ten, but another choice of orbitals often changes a share by 10 to 60% of itself, and typically moves a centre by 0.1 eV, or by 0.3 for an early metal's d and 0.7 for a metal's p."}, "notes": ["Our DFT code projects the states on free atoms' orbitals, made orthogonal by Löwdin's method, and our own script averages over energy, so counts and shares are approximate.", "A shell's centre is the mean energy of the middle 80% of its filled states, over all its element's atoms, and its marks are the means around their 10% and 90% points. Its count includes its share of the bonds, so a formally empty shell has one too.", "Energies are from the valence-band top, and states are counted down to −17 eV. A shell may have gaps between its marks, so its centre is a mean and needn't be a level. Weight in a distant band can pull a mark far out, and the centre too.", "The shares of the highest filled and the lowest empty state are means over any states that are degenerate with them. Those within 0.3 eV can differ, since a flatter band nearby can outweigh that state.", "The rest of the states lies in shells that aren't named, such as most elements' outer s, or in no orbital, as between the atoms.", "The remaining notes are on the crystal's structure and ground state.", "The gap in r²SCAN+rVV10 is typically 20 to 30% too narrow, by our tests."], "values": {"filled_shells": {"Ge 4s": {"electrons_per_atom": 1.5, "centre_eV": -7.83, "lower_mark_eV": -15.1, "upper_mark_eV": -0.9}, "Ge 4p": {"electrons_per_atom": 2.0, "centre_eV": null, "lower_mark_eV": null, "upper_mark_eV": -1.4}, "S 3p": {"electrons_per_atom": 4.4, "centre_eV": -2.98, "lower_mark_eV": -6.6, "upper_mark_eV": -1.0}, "Cl 3p": {"electrons_per_atom": 5.3, "centre_eV": -2.72, "lower_mark_eV": -5.4, "upper_mark_eV": -1.3}}, "shares_within_0.3_eV_of_the_valence_band_top_percent": {"S 3p": 44, "Ge 4s": 21, "Cl 3p": 16, "Ge 4p": 16, "the rest": 3}, "shares_within_0.3_eV_of_the_conduction_band_bottom_percent": {"S 3p": 30, "Ge 4s": 29, "Ge 4p": 18, "Cl 3p": 5, "the rest": 19}, "shares_of_the_highest_filled_state_percent": {"S 3p": 48, "Ge 4s": 19, "Ge 4p": 15, "Cl 3p": 15, "the rest": 3}, "shares_of_the_lowest_empty_state_percent": {"S 3p": 32, "Ge 4s": 28, "Ge 4p": 17, "Cl 3p": 4, "the rest": 18}}, "structure": {"cell": {"a": 12.937, "b": 3.519, "c": 7.007, "beta": 95.69}, "sites": [["Ge", "2a", 0, 0, 0], ["Ge", "2a", 0.2806, 0, 0.788], ["S", "2a", 0.372, 0, 0.0734], ["S", "2a", 0.6733, 0, 0.7512], ["Cl", "2a", 0.0791, 0, 0.2943], ["Cl", "2a", 0.3871, 0, 0.5725]], "relaxed_in": "r²SCAN+rVV10", "starting_structure": "a calculated one from the Alexandria database"}, "ground_state": {"method": "r²SCAN+rVV10", "program": "our DFT code", "energy_above_hull_meV_per_atom": 48, "magnetic_order": "none"}, "notes_on_the_results": {"notes": ["Part of Ge 4p lies far down, among the s bands, which pull its lower mark down to −14.2 eV, and can pull its centre too, which comes out at −5.73 eV, so neither is given as a value."]}, "run_times": {"this_property": ["Our DFT code, r²SCAN+rVV10 single point with density of states (6 atoms, 256 k-points, 2,048-point k-mesh for the density of states): 52 s on 16 vCPUs (Intel Xeon)."]}}